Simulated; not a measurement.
{"property": "binding energies and charge levels of a defect pair", "host": "bixbyite In₂O₃", "formula": "In2O3", "space_group": "Ia-3", "defect": "Si on a site of In next to a vacancy of O", "symbol": "Si_In–v_O", "method": "The defects' values and the gaps are calculated by DFT, and not measured. The main ones are the hybrid HSE06's, with PBE0's and r²SCAN's beside them where those were obtained. The program is the DFT code, a plane-wave PAW code, at 420 eV, with one mean-value k-point in each supercell. In every functional the cell is held at r²SCAN's lattice, and the host's sites and the distances between them are r²SCAN's. At each charge r²SCAN relaxed many starts in the small cell (sites, bonds made or broken, spins and random moves), and the best of those in the main cell. HSE06 then relaxed the best few at the charges that might be stable, with further starts where a carrier might settle on one atom. PBE0, whose gap is wider, relaxed HSE06's lowest states again. Charged cells have Kumagai and Oba's correction (Phys. Rev. B 89, 195205), by our own code, with the static permittivity. Band edges are the perfect crystal's in the same functional, a hybrid's from a coarse mesh plus r²SCAN's change to a fine one, and they aren't shifted to the measured gap. As a check of the size, r²SCAN's lowest structures were relaxed again in the large cell. There is no spin–orbit coupling, dispersion term or vibrational energy. Each run's spin is collinear and fixed. Open shells with no net spin were tried only on dangling bonds in a covalent crystal, or where some moments had turned over by themselves. Holes on separate anions were mostly tried only with parallel spins, so their net spin is undecided.", "known_error": "Against 60 measured levels of pairs, most of them in Si and none a deep one in an oxide, this method's HSE06 missed by 0.09 eV on average and by at most 0.42, so close levels or spins may be in the wrong order, and 14 of the 60 came out metastable or at or beyond a band's edge. Against 18 measured binding energies HSE06 missed by 0.21 eV on average and by at most 0.74, nearly always binding too strongly. Other functionals' values weren't checked against measurements. Levels in wide-gap oxides and nitrides are probably less sure, since they move with the share of exact exchange. The large cell moved about 95% of r²SCAN's levels and bindings by 0.09 eV or less, though it tends to move a layered host's further. Searching 61 defects again, with three times the random moves, found a lower state in HSE06 for 5 of them, by 0.2 to 0.5 eV, and at 7 of 183 stable charges.", "definitions": "The two parts are nearest neighbours of their kinds of site, and an interstitial lies beside its partner or on an atom beside it. A binding energy is the separate parts' energy less the pair's, so it's positive where they attract. At a fixed charge the parts share it in the cheapest way that their counted states allow, which may leave a hole (h⁺) or an electron (e⁻) to the crystal. At a given Fermi level each has its own stable charge, and electrons come and go at that level. A neutral defect is the lowest of its neutral state and its charged ones with their carriers given to the crystal, at the band's edge or self-trapped. Each charge has the lowest sites, shape and spin that were found for it, so a level may join states on unlike sites. Levels are thermodynamic. Stable charges, structures and unlabelled values are HSE06's. A level at or just beyond an edge is of a localised state, and may lie inside the real gap, above all where HSE06's is too narrow. Another functional's values are for the same charges, from its own valence band, and may lie outside its own gap. They're left out where no such state was obtained in it, or its lowest isn't counted. A state isn't counted if a carrier has over 30% of its weight spread on the far half of the atoms, so shallow, hydrogen-like levels are missing, and such a donor or acceptor shows as charged across the gap. Nor is one in which the host breaks down at an extreme charge, by joining its anions with more holes than the parts bring or by further atoms leaving their sites, though most that have a milder charge's shape do count, as do most pairs with v_O at +2. Such states weren't searched in full. A state's energy is its cell's less the perfect cell's, with its electrons exchanged at the valence band's top and no reservoir for its atoms. Its nearest atoms are in Å from its middle. An atom's moment is the spin in its share of the cell, which can be a neighbour's dangling bond's. A small v is a vacancy.", "band_gap_eV": {"HSE06": 2.6, "PBE0": 3.3, "r2SCAN": 1.66}, "binding_energies": {"at_fixed_charge": [{"reaction": "Si_In(+1) + v_O(+2) → Si_In–v_O(+3)", "binding_eV": {"HSE06": 0.57, "PBE0": 0.58, "r2SCAN": 0.45, "r2SCAN_in_the_large_cell": 0.38}}], "by_fermi_level_in_HSE06": [{"fermi_level": "the host's own trapped hole's", "reaction": "Si_In(+1) + v_O(+2) → Si_In–v_O(+3)", "binding_eV": {"HSE06": 0.57}}, {"fermi_level": "mid-gap", "reaction": "Si_In(+1) + v_O(+2) → Si_In–v_O(+3)", "binding_eV": {"HSE06": 0.57}}, {"fermi_level": "the conduction band's bottom", "reaction": "Si_In(+1) + v_O(+1) → Si_In–v_O(+3) + e⁻", "binding_eV": {"HSE06": 0.49}}], "between_neutral_defects_in_HSE06": {"binding_eV": {"HSE06": 0.49}, "with_their_carriers_in_the_crystal": ["Si_In–v_O(+3)", "Si_In(+1)", "v_O(+1)"]}, "further_apart_in_r2SCAN": {"charge": 3, "about": "Some pairings beyond nearest neighbours, on the nearest pair's kinds of site, each relaxed once at its spin, with no search. A negative energy means that it's bound more strongly.", "pairings": [{"sites_apart_Å": 3.83, "energy_above_the_nearest_pair_eV": {"r2SCAN": 1.36}}, {"sites_apart_Å": 4.03, "energy_above_the_nearest_pair_eV": {"r2SCAN": 1.38}}, {"sites_apart_Å": 4.28, "energy_above_the_nearest_pair_eV": {"r2SCAN": 1.2}}, {"sites_apart_Å": 4.3, "energy_above_the_nearest_pair_eV": {"r2SCAN": 1.17}}, {"sites_apart_Å": 4.31, "energy_above_the_nearest_pair_eV": {"r2SCAN": 1.47}}, {"sites_apart_Å": 4.34, "energy_above_the_nearest_pair_eV": {"r2SCAN": 1.15}}, {"sites_apart_Å": 4.78, "energy_above_the_nearest_pair_eV": {"r2SCAN": 1.32}}, {"sites_apart_Å": 4.98, "energy_above_the_nearest_pair_eV": {"r2SCAN": 0.27}}]}}, "stable_charges_in_HSE06": [3], "charge_transition_levels": [], "parts_alone": {"Si_In": {"stable_charges_in_HSE06": [1], "charge_transition_levels": []}, "v_O": {"stable_charges_in_HSE06": [2, 1], "charge_transition_levels": [{"transition": "(+2/+1)", "above_valence_band_eV": {"HSE06": 2.52, "PBE0": 2.93, "r2SCAN": 1.69}, "below_conduction_band_in_HSE06_eV": 0.08}], "levels_at_or_just_beyond_an_edge_in_HSE06": [{"transition": "(+1/0)", "above_valence_band_eV": {"HSE06": 2.7, "PBE0": 3.09, "r2SCAN": 1.88}, "below_conduction_band_in_HSE06_eV": -0.09, "below_conduction_band_in_PBE0_eV": 0.21}]}}, "states": [{"method": "HSE06", "charge": 3, "stable_for_fermi_levels_eV": [0.0, 2.6], "net_spin_μB": 0, "structure": "One Si lies 0.32 Å from a 6-fold site of In, with 4 O at 1.65 to 1.69 Å. A 4-fold site of O is empty, 2.30 Å from the Si. Of the host's other atoms, these have drawn apart: In–O from 2.18 to 2.88 Å and In–O from 2.14 to 2.79 Å.", "energy_eV": {"HSE06": 5523.867}, "of_which_Kumagai_Oba_correction_eV": 0.803, "nearest_atoms": ["Si 0.75 -0.70 0.52", "O -0.12 0.45 1.33", "O 1.79 -1.53 1.51", "O -0.13 -1.61 -0.58", "O 1.79 0.20 -0.47", "In -1.75 1.82 1.10", "In -1.74 -0.84 -1.93", "In 1.01 1.55 -2.03", "O -0.34 0.24 -3.09", "O -0.85 -2.24 2.01", "O -2.55 2.76 -0.55"], "next_state_found": {"method": "HSE06", "higher_by_eV": {"HSE06": 0.24}, "net_spin_μB": 0, "structure": "One O lies between the sites, with 1 Si at 1.61 Å, 1 In at 2.29 Å and 3 O at 2.65 to 2.83 Å. One Si lies 0.59 Å from a 6-fold site of In, with 4 O at 1.61 to 1.69 Å. A 4-fold site of O is empty, 1.01 Å from the O and 2.18 Å from the Si. A 4-fold site of O is empty, 2.07 Å from the O and 2.45 Å from the Si. The two empty sites are 2.96 Å apart. Those two atoms are 1.61 Å apart."}}], "search": {"charges_tried": [-1, 0, 1, 2, 3], "r2SCAN_relaxations_in_the_small_cell": 300, "r2SCAN_relaxations_in_the_main_cell": 29, "HSE06_relaxations": 6}, "host_crystal": {"lattice": "relaxed in r²SCAN", "primitive_cell_Å": ["5.0785 5.0785 5.0785", "5.0785 -5.0785 -5.0785", "-5.0785 5.0785 -5.0785"], "atoms_Å": ["In 0.0000 0.0000 0.0000", "In 0.0000 5.0785 0.0000", "In 0.0000 0.0000 -5.0785", "In 5.0785 0.0000 0.0000", "In -2.1945 5.0785 -2.5393", "In 7.2731 0.0000 -2.5393", "In 2.1945 0.0000 -2.5393", "In 2.8840 5.0785 -2.5393", "In 2.5393 2.8840 0.0000", "In 2.5393 2.1945 -5.0785", "In 7.6178 2.1945 0.0000", "In -2.5393 2.8840 -5.0785", "In 0.0000 2.5393 -7.2731", "In 5.0785 2.5393 2.1945", "In 5.0785 2.5393 -2.8840", "In 0.0000 2.5393 -2.1945", "O 0.9685 1.4232 -3.7361", "O 4.1100 3.6553 -1.3424", "O -0.9685 3.6553 -3.7361", "O 6.0471 1.4232 -1.3424", "O 0.9685 8.7339 -1.3424", "O 4.1100 -3.6553 -3.7361", "O -0.9685 6.5017 -1.3424", "O 6.0471 -1.4232 -3.7361", "O 1.3424 6.0471 -3.6553", "O 3.7361 -0.9685 -1.4232", "O 1.3424 4.1100 -1.4232", "O 3.7361 0.9685 -3.6553", "O 3.7361 6.0471 3.6553", "O 1.3424 -0.9685 -8.7339", "O 3.7361 4.1100 1.4232", "O 1.3424 0.9685 -6.5017", "O 1.4232 6.4210 0.9685", "O 3.6553 -1.3424 -6.0471", "O 3.6553 6.4210 -0.9685", "O 1.4232 -1.3424 -4.1100", "O 3.6553 3.7361 -4.1100", "O 1.4232 1.3424 -0.9685", "O 1.4232 3.7361 -6.0471", "O 3.6553 1.3424 0.9685"], "static_permittivity_in_r2SCAN_xx_yy_zz": [10.5, 10.5, 10.5], "supercells": {"small": {"atoms": 80, "nearest_image_Å": 10.2}, "main": {"atoms": 160, "nearest_image_Å": 14.4, "matrix": [[-1, 1, 0], [-1, -1, -2], [-1, -2, -1]], "k_point": [-0.02, 0.52, -0.25]}, "large": {"atoms": 320, "nearest_image_Å": 17.6}}}, "notes_on_the_results": {"notes_with_values_in_HSE06_unless_they_name_another_method": ["In HSE06 the host traps a hole by itself, 0.11 eV from the band's edge, so a further one that a defect holds no more than 0.05 eV deeper isn't counted."]}, "run_times": ["search of many r²SCAN relaxations, four at a time, in the small cell, 10 runs (79 to 80 atoms): 490 to 1,470 s each on 16 vCPUs (AMD EPYC).", "r²SCAN relaxation, in the main cell, 38 runs: 64 to 267 s each on 8 vCPUs (AMD EPYC, Intel Xeon).", "HSE06 band edges, in the primitive cell (40 atoms): 15 s on 32 vCPUs (AMD EPYC).", "r²SCAN band edges, in the primitive cell, 2 runs (40 atoms): 7 to 12 s each on 32 vCPUs (AMD EPYC).", "HSE06 relaxation, in the main cell, 7 runs: 6 to 13 s each on one H100.", "r²SCAN relaxation, in the large cell: 54 s on 32 vCPUs (AMD EPYC).", "r²SCAN relaxation, in the large cell: 7 s on one H100.", "PBE0 relaxation, in the main cell, 2 runs: 6 to 7 s each on one H100.", "PBE0 band edges, in the primitive cell (40 atoms): 12 s on 32 vCPUs (AMD EPYC)."]}